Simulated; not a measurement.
{"formula": "TlO(OH)", "space_group": "Pmn2_1", "property": "electric field gradients and quadrupole couplings", "method": {"name": "r²SCAN", "program": "dft", "known_error": "In our tests on 74 crystals, 83 quadrupole couplings of various elements lay typically 10% from the measured ones, and within 25% four times in five, though small ones can be far off."}, "notes": ["The gradients are for atoms at rest. Vzz is the tensor's principal value of largest size. A coupling is the size of eQVzz/h, for the isotope's tabulated quadrupole moment Q (Stone, IAEA, INDC(NDS)-0833, 2021). A site's number counts its element's sites in the structure's order.", "Spin–orbit coupling is left out, which can move the gradients at and beside Tl. In our tests it moved some heavy elements' by next to nothing, and Bi's in Bi₂Se₃ by over half.", "We haven't compared a gradient at Tl with measurement, so the known error doesn't cover it.", "Our tests had no ²H. Where water or a CH₃, NH₃ or NH₄ group turns, a measured coupling is an average, and can be far smaller."], "caution": "The crystal's structure or ground state is in some doubt; see the notes after the results.", "structure": {"cell": {"a": 3.448, "b": 4.735, "c": 5.537}, "sites": [["Tl", "2a", 0, 0.2215, 0], ["O", "2a", 0, 0.0297, 0.3699], ["O", "2a", 0, 0.4855, 0.6372], ["H", "2a", 0, 0.316, 0.5261]], "relaxed_in": "r²SCAN", "starting_structure": "a calculated one, made by putting other elements into a structure from the Materials Project or the Crystallography Open Database and relaxing it with the learned potential PET-OMat"}, "values": {"sites": {"Tl": {"Vzz_1e21_V_per_m2": -10.6, "asymmetry": 0.69}, "O1": {"Vzz_1e21_V_per_m2": -7.02, "asymmetry": 0.17, "Vzz_axis": "towards a neighbouring H", "isotope": "17O", "quadrupole_coupling_size_MHz": 4.35, "highest_NQR_line_MHz": 1.3}, "O2": {"Vzz_1e21_V_per_m2": 4.63, "asymmetry": 0.52, "Vzz_axis": "towards a neighbouring H", "isotope": "17O", "quadrupole_coupling_size_MHz": 2.86, "highest_NQR_line_MHz": 0.819}, "H": {"Vzz_1e21_V_per_m2": 2.38, "asymmetry": 0.05, "isotope": "2H", "quadrupole_coupling_size_MHz": 0.165, "highest_NQR_line_MHz": 0.125}}}, "ground_state": {"method": "r²SCAN", "program": "dft", "energy_above_hull_meV_per_atom": 0, "magnetic_order": "none"}, "notes_on_the_results": {"notes": ["By Löwdin's projections, O1's p orbital along the axis of Vzz holds 1.75 electrons, and the two across it 1.59 each on average; O2's p orbital along the axis of Vzz holds 1.56 electrons, and the two across it 1.70 each on average. These counts move charge from anions to cations, so they compare only between sites with like neighbours, and to about 0.03 electron. In our tests an imbalance of under 0.2 electron followed the gradient poorly.", "The remaining notes are on the crystal's structure and ground state.", "In r²SCAN, a gap as narrow as this crystal's is often half the real one, or less."]}, "run_times": {"this_property": ["r²SCAN single point with electric field gradients (8 atoms, 400 k-points): 9 s on 4 vCPUs (Intel Xeon).", "r²SCAN single point (8 atoms, 400 k-points): 11 s on 4 vCPUs (Intel Xeon).", "Together these used 80 vCPU-seconds."]}}